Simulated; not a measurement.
{"material": "amorphous Al₀.₈Nb₀.₂O₁.₇ on Si", "family": "amorphous insulators on silicon, germanium and other cubic channels", "design": {"channel": "Si", "host": "Al", "guest": "Nb", "share": 0.2, "nitrogen": 0}, "what": "one periodic stack of amorphous Al₀.₈Nb₀.₂O₁.₇ and Si(001), with two interfaces", "formula": "Al40Nb10O101Si88", "method": "A stack is periodic, with two abrupt interfaces on Si(001), and has no native oxide, interlayer, hydrogen or fixed charge. The insulator has just enough extra anions to take the electrons of the faces' cut bonds. The insulator was melted and quenched between the faces by the learned potential PET-MAD, with every mass set to 25 u, under restraints that keep the channel whole, its back bonds free of anions, the anions apart and the film unpolarised. Then r²SCAN relaxed it for up to about eight steps at one k-point, with the channel's inner planes held, and lined up the two sides by the potentials at their atoms. The insulator's edges are medians over 6 cells of the glass alone, which PET-MAD quenched and r²SCAN relaxed. They are from PBE0 with 1/ε∞ of exact exchange, in one snapshot of PET-MAD's zero-point and 300 K vibrations. The channel's edges are HSE06's at r²SCAN's lattice, with the valence edge raised as spin–orbit coupling raises r²SCAN's. The code is our DFT code, but for the channel's lattice and spin–orbit shift and the glass's ε∞, which are VASP's.", "check_against_measurements": {"summary": "This method failed its check, against internal photoemission from one group on 12 channels and photoemission from seven groups on silicon. Between channels, a change in the insulator's conduction edge over the channel's valence edge was 0.68 eV off (root mean square), where 0.5 was allowed and predicting no change gives 0.70. A change of insulator was 0.69 eV off for electrons, against 0.64, and 0.87 for holes, against 0.92. Without silica, both were about twice as far off as predicting no change. Against internal photoemission, the conduction edges of insulators other than silica lay 0.5 eV too low on silicon, on average, and 0.5 eV too high on germanium. Barriers for holes were 0.7 eV too high on average, and Al₂O₃'s and HfO₂'s on silicon 0.9 to 2.3 eV too high. Nine of the alloy channels weren't compared, SiGe among them. The channel's gap, which the barrier for electrons subtracts, is unchecked, as are the density, the permittivity and the bonds.", "properties": {}}, "caveats": ["The potential feels no long-range field, and it sets where the ions near the interface end up, and so the interface's dipole. Melting eight pairs again in r²SCAN moved their mean barriers by up to 0.7 eV, and the standard errors leave that out.", "A stack has a gap if r²SCAN gives it over 0.3 eV at its one k-point. The others are averaged in, and the mean is unsound if they are the majority.", "By our own rule, a cell is partly crystallised if its cations' strongest Bragg peak is over half a perfect crystal's. Glassy ones have 0.15 to 0.4 of it, and some lie between.", "The hybrid's gaps of these glasses can miss those of real films by about 2 eV either way. Silica's is 9.9 eV against a measured 8.9 (Afanas'ev and Stesmans, 2000)."], "why_null": "On silicon, melts by this potential put the conduction edges of Al₂O₃, AlN and ZrO₂ 0.9 to 1.7 eV below those from internal photoemission, so such melts' barriers are left null where the cations are mostly Al or mostly Zr.", "against_photoemission": "This very pair wasn't compared. In the check's Al₂O₃ on Si, the insulator's conduction edge over the channel's valence edge is 1.37 eV below the median of 4 series of measurements (whose values span 0.6 eV), and the barrier for holes is 1.87 eV above the median of 6 series of measurements (whose values span 1.0 eV). This design may miss by another amount.", "this_stack": {"electron_barrier_ev": null, "hole_barrier_ev": null, "r2scan_gap_at_one_k_point_ev": 0.062}, "mean_of_all_stacks": {"electron_barrier_ev": null, "hole_barrier_ev": null, "percent_with_a_gap": 10.0}, "partly_crystallised": false, "strongest_bragg_peak_of_the_cations": 0.228, "mean_atom_of_the_channel_faces": {"bonds_to_insulator_anions": 2.0, "bonds_to_insulator_cations": 0.0, "bonds_along_the_face": 0.0, "share_with_under_four_bonds": 0.0}, "largest_force_left_ev_angstrom": 0.086, "quench_ps": 13.8, "structure_from_learned_potential": {"lattice_angstrom": [[10.88, 0.0, 0.0], [0.0, 10.88, 0.0], [0.0, 0.0, 32.17]], "sites_fractional": [["Si", 0.0017, 0.0342, 0.4172], ["Si", 0.2299, 0.2149, 0.4271], ["Si", 0.0283, 0.5259, 0.4225], ["Si", 0.2221, 0.7432, 0.4226], ["Si", 0.5259, 0.0299, 0.4241], ["Si", 0.7225, 0.2457, 0.4266], ["Si", 0.504, 0.5305, 0.4302], ["Si", 0.7241, 0.7268, 0.429], ["Si", 0.135, 0.3755, 0.3837], ["Si", 0.3748, 0.1236, 0.3815], ["Si", 0.1137, 0.8817, 0.38], ["Si", 0.3724, 0.6351, 0.383], ["Si", 0.6104, 0.3834, 0.3849], ["Si", 0.8649, 0.1473, 0.3785], ["Si", 0.629, 0.8766, 0.3844], ["Si", 0.8706, 0.625, 0.384], ["Si", 0.0042, 0.2594, 0.3384], ["Si", 0.2504, 0.9981, 0.3386], ["Si", 0.9939, 0.7485, 0.339], ["Si", 0.2549, 0.5015, 0.3397], ["Si", 0.4973, 0.2533, 0.3396], ["Si", 0.7513, 0.002, 0.3394], ["Si", 0.5014, 0.7553, 0.34], ["Si", 0.747, 0.4979, 0.3408], ["Si", 0.125, 0.125, 0.2959], ["Si", 0.375, 0.375, 0.2959], ["Si", 0.125, 0.625, 0.2959], ["Si", 0.375, 0.875, 0.2959], ["Si", 0.625, 0.125, 0.2959], ["Si", 0.875, 0.375, 0.2959], ["Si", 0.625, 0.625, 0.2959], ["Si", 0.875, 0.875, 0.2959], ["Si", 0.0, 0.0, 0.2536], ["Si", 0.25, 0.25, 0.2536], ["Si", 0.0, 0.5, 0.2536], ["Si", 0.25, 0.75, 0.2536], ["Si", 0.5, 0.0, 0.2536], ["Si", 0.75, 0.25, 0.2536], ["Si", 0.5, 0.5, 0.2536], ["Si", 0.75, 0.75, 0.2536], ["Si", 0.125, 0.375, 0.2114], ["Si", 0.375, 0.125, 0.2114], ["Si", 0.125, 0.875, 0.2114], ["Si", 0.375, 0.625, 0.2114], ["Si", 0.625, 0.375, 0.2114], ["Si", 0.875, 0.125, 0.2114], ["Si", 0.625, 0.875, 0.2114], ["Si", 0.875, 0.625, 0.2114], ["Si", 0.0, 0.25, 0.1691], ["Si", 0.25, 0.0, 0.1691], ["Si", 0.0, 0.75, 0.1691], ["Si", 0.25, 0.5, 0.1691], ["Si", 0.5, 0.25, 0.1691], ["Si", 0.75, 0.0, 0.1691], ["Si", 0.5, 0.75, 0.1691], ["Si", 0.75, 0.5, 0.1691], ["Si", 0.125, 0.125, 0.1268], ["Si", 0.375, 0.375, 0.1268], ["Si", 0.125, 0.625, 0.1268], ["Si", 0.375, 0.875, 0.1268], ["Si", 0.625, 0.125, 0.1268], ["Si", 0.875, 0.375, 0.1268], ["Si", 0.625, 0.625, 0.1268], ["Si", 0.875, 0.875, 0.1268], ["Si", 0.998, 0.0016, 0.0832], ["Si", 0.2511, 0.2497, 0.0828], ["Si", 0.0074, 0.4917, 0.0862], ["Si", 0.2455, 0.7545, 0.0843], ["Si", 0.504, 0.996, 0.0852], ["Si", 0.7472, 0.2542, 0.0846], ["Si", 0.4976, 0.501, 0.0833], ["Si", 0.7495, 0.752, 0.0843], ["Si", 0.1266, 0.3729, 0.039], ["Si", 0.3822, 0.1218, 0.0435], ["Si", 0.1201, 0.8776, 0.0394], ["Si", 0.3691, 0.6278, 0.0427], ["Si", 0.6251, 0.3787, 0.0405], ["Si", 0.874, 0.132, 0.0421], ["Si", 0.6254, 0.8742, 0.0399], ["Si", 0.879, 0.6182, 0.0487], ["Si", 0.9797, 0.2687, 0.9961], ["Si", 0.2795, 0.9781, 0.0013], ["Si", 0.0042, 0.7246, 0.0031], ["Si", 0.2223, 0.5305, 0.9989], ["Si", 0.5156, 0.2341, 0.0002], ["Si", 0.7239, 0.0338, 0.0016], ["Si", 0.4802, 0.7626, 0.9994], ["Si", 0.7799, 0.4848, 0.0029], ["O", 0.3527, 0.0111, 0.8741], ["O", 0.9507, 0.5207, 0.7933], ["Al", 0.6152, 0.9992, 0.7847], ["O", 0.0123, 0.2147, 0.9508], ["Al", 0.0059, 0.5928, 0.7462], ["O", 0.131, 0.1943, 0.5647], ["O", 0.5113, 0.9468, 0.6512], ["Nb", 0.8716, 0.9826, 0.5879], ["O", 0.2035, 0.3974, 0.5195], ["O", 0.3829, 0.5454, 0.5646], ["O", 0.7851, 0.6932, 0.8166], ["O", 0.2389, 0.7808, 0.555], ["Al", 0.2721, 0.5236, 0.7083], ["O", 0.354, 0.3852, 0.715], ["O", 0.6096, 0.0002, 0.7325], ["O", 0.0264, 0.961, 0.9268], ["O", 0.8125, 0.8411, 0.7379], ["O", 0.6155, 0.6277, 0.4411], ["Al", 0.2552, 0.2304, 0.5266], ["O", 0.1804, 0.8228, 0.882], ["Al", 0.7766, 0.0442, 0.8426], ["O", 0.6912, 0.1347, 0.804], ["O", 0.4391, 0.5066, 0.6556], ["O", 0.2905, 0.3296, 0.6256], ["O", 0.5231, 0.477, 0.912], ["O", 0.5574, 0.761, 0.7637], ["Al", 0.7097, 0.1417, 0.9183], ["Al", 0.6964, 0.7614, 0.8577], ["O", 0.8329, 0.5602, 0.6261], ["Nb", 0.3938, 0.7857, 0.7601], ["O", 0.2836, 0.4834, 0.9576], ["Al", 0.3974, 0.4287, 0.6051], ["O", 0.508, 0.0964, 0.5801], ["O", 0.6612, 0.3869, 0.6878], ["O", 0.0595, 0.6735, 0.6162], ["O", 0.5285, 0.276, 0.7478], ["O", 0.3257, 0.3338, 0.8851], ["Al", 0.1778, 0.041, 0.5806], ["O", 0.0109, 0.3381, 0.8727], ["Al", 0.3888, 0.3988, 0.9286], ["Al", 0.5153, 0.6454, 0.9071], ["O", 0.6266, 0.1325, 0.4389], ["O", 0.816, 0.9765, 0.5348], ["O", 0.053, 0.5897, 0.5388], ["Al", 0.3602, 0.4495, 0.5181], ["O", 0.3374, 0.4197, 0.7974], ["Al", 0.8833, 0.8988, 0.9335], ["O", 0.6238, 0.1359, 0.9805], ["O", 0.9159, 0.9929, 0.4546], ["Al", 0.7804, 0.3656, 0.5181], ["O", 0.1124, 0.6304, 0.9871], ["O", 0.8781, 0.764, 0.5703], ["O", 0.9425, 0.5886, 0.9004], ["Al", 0.4877, 0.0152, 0.7007], ["Al", 0.9909, 0.2703, 0.5812], ["O", 0.4584, 0.8066, 0.537], ["Nb", 0.1807, 0.9796, 0.9029], ["O", 0.1279, 0.6337, 0.437], ["O", 0.8513, 0.1188, 0.8848], ["O", 0.6309, 0.7203, 0.5954], ["Al", 0.0608, 0.0513, 0.8148], ["Al", 0.2473, 0.6911, 0.8618], ["O", 0.5703, 0.3597, 0.8358], ["O", 0.9216, 0.9687, 0.8186], ["O", 0.9266, 0.4806, 0.7078], ["Al", 0.6217, 0.8396, 0.6345], ["O", 0.436, 0.4922, 0.4736], ["O", 0.2463, 0.0278, 0.9544], ["O", 0.7358, 0.5946, 0.7436], ["O", 0.0042, 0.6892, 0.6962], ["O", 0.2879, 0.2272, 0.4729], ["O", 0.3659, 0.6386, 0.8885], ["Al", 0.9893, 0.197, 0.8977], ["O", 0.1674, 0.5491, 0.7504], ["Nb", 0.9966, 0.5608, 0.6505], ["Al", 0.5048, 0.9509, 0.8676], ["O", 0.4021, 0.3094, 0.5457], ["Nb", 0.357, 0.9043, 0.5058], ["Al", 0.4615, 0.6633, 0.6667], ["Al", 0.8744, 0.8903, 0.4915], ["Al", 0.6858, 0.7414, 0.7286], ["Al", 0.5458, 0.2443, 0.5685], ["O", 0.1146, 0.1202, 0.4345], ["O", 0.0236, 0.3827, 0.6204], ["O", 0.4626, 0.98, 0.4683], ["Al", 0.3694, 0.2853, 0.7611], ["O", 0.781, 0.0099, 0.9541], ["O", 0.3825, 0.2012, 0.8109], ["O", 0.6312, 0.0452, 0.8813], ["O", 0.1616, 0.4957, 0.6705], ["O", 0.7941, 0.4591, 0.8478], ["O", 0.1004, 0.2286, 0.6851], ["O", 0.3687, 0.6607, 0.7149], ["Al", 0.3352, 0.0516, 0.8193], ["O", 0.2745, 0.8086, 0.466], ["O", 0.7523, 0.564, 0.9627], ["O", 0.0472, 0.9399, 0.5849], ["O", 0.1455, 0.5689, 0.8437], ["O", 0.372, 0.9208, 0.7273], ["O", 0.018, 0.828, 0.5074], ["O", 0.7486, 0.3858, 0.7709], ["Al", 0.8106, 0.6571, 0.924], ["Al", 0.8612, 0.8264, 0.7942], ["O", 0.986, 0.4627, 0.4651], ["Al", 0.1544, 0.3407, 0.6505], ["O", 0.9098, 0.7657, 0.9646], ["O", 0.805, 0.8111, 0.8968], ["O", 0.9982, 0.7532, 0.7711], ["Al", 0.6362, 0.2854, 0.7901], ["O", 0.6076, 0.7346, 0.6797], ["O", 0.4633, 0.1591, 0.673], ["Al", 0.051, 0.4489, 0.5131], ["Nb", 0.5027, 0.3348, 0.6791], ["O", 0.7102, 0.9037, 0.8186], ["O", 0.0399, 0.1604, 0.7741], ["O", 0.9393, 0.3503, 0.5372], ["O", 0.7622, 0.919, 0.6279], ["Al", 0.773, 0.4488, 0.7208], ["O", 0.5291, 0.334, 0.6169], ["O", 0.6803, 0.285, 0.5475], ["O", 0.8773, 0.3766, 0.9905], ["O", 0.4709, 0.9603, 0.8091], ["O", 0.4375, 0.2834, 0.9627], ["O", 0.4022, 0.738, 0.6253], ["O", 0.5319, 0.7106, 0.957], ["O", 0.7756, 0.7802, 0.4723], ["O", 0.771, 0.3165, 0.4668], ["O", 0.2725, 0.0386, 0.6224], ["O", 0.5453, 0.7992, 0.8743], ["O", 0.2871, 0.1569, 0.7391], ["Nb", 0.9731, 0.4914, 0.8556], ["Al", 0.3784, 0.7108, 0.5738], ["O", 0.0994, 0.1057, 0.8671], ["O", 0.3036, 0.7004, 0.8049], ["O", 0.0566, 0.9611, 0.7121], ["Al", 0.7846, 0.5345, 0.797], ["Al", 0.4067, 0.3366, 0.841], ["Nb", 0.0667, 0.7494, 0.5544], ["Al", 0.6558, 0.4236, 0.8834], ["Nb", 0.769, 0.6357, 0.5775], ["Al", 0.4273, 0.0647, 0.6238], ["O", 0.7017, 0.297, 0.9128], ["O", 0.8999, 0.1471, 0.5989], ["O", 0.201, 0.9873, 0.8008], ["O", 0.6795, 0.6195, 0.8885], ["Al", 0.9744, 0.8288, 0.7222], ["O", 0.2705, 0.0388, 0.5328], ["O", 0.3773, 0.8697, 0.9904], ["Al", 0.2371, 0.5434, 0.7992], ["Nb", 0.1262, 0.116, 0.7267], ["O", 0.7551, 0.5261, 0.5345]]}, "structure_after_r2scan": {"lattice_angstrom": [[10.88, 0.0, 0.0], [0.0, 10.88, 0.0], [0.0, 0.0, 32.17]], "sites_fractional": [["Si", 0.0064, 0.0323, 0.4165], ["Si", 0.234, 0.2138, 0.4259], ["Si", 0.0304, 0.5229, 0.422], ["Si", 0.2235, 0.7405, 0.4208], ["Si", 0.5295, 0.0273, 0.4219], ["Si", 0.7261, 0.2416, 0.4239], ["Si", 0.5059, 0.5279, 0.4284], ["Si", 0.7269, 0.7219, 0.4269], ["Si", 0.137, 0.374, 0.3835], ["Si", 0.3766, 0.1219, 0.3807], ["Si", 0.1155, 0.8801, 0.3794], ["Si", 0.3741, 0.6333, 0.3821], ["Si", 0.612, 0.3813, 0.3841], ["Si", 0.868, 0.1429, 0.3777], ["Si", 0.6313, 0.8732, 0.3834], ["Si", 0.8727, 0.6208, 0.3833], ["Si", 0.0051, 0.2584, 0.3382], ["Si", 0.2505, 0.9977, 0.3382], ["Si", 0.9943, 0.7474, 0.3387], ["Si", 0.2546, 0.5009, 0.3392], ["Si", 0.4981, 0.2525, 0.339], ["Si", 0.7517, 0.001, 0.3388], ["Si", 0.502, 0.7544, 0.3393], ["Si", 0.7471, 0.497, 0.34], ["Si", 0.125, 0.125, 0.2959], ["Si", 0.375, 0.375, 0.2959], ["Si", 0.125, 0.625, 0.2959], ["Si", 0.375, 0.875, 0.2959], ["Si", 0.625, 0.125, 0.2959], ["Si", 0.875, 0.375, 0.2959], ["Si", 0.625, 0.625, 0.2959], ["Si", 0.875, 0.875, 0.2959], ["Si", 0.0, 0.0, 0.2536], ["Si", 0.25, 0.25, 0.2536], ["Si", 0.0, 0.5, 0.2536], ["Si", 0.25, 0.75, 0.2536], ["Si", 0.5, 0.0, 0.2536], ["Si", 0.75, 0.25, 0.2536], ["Si", 0.5, 0.5, 0.2536], ["Si", 0.75, 0.75, 0.2536], ["Si", 0.125, 0.375, 0.2114], ["Si", 0.375, 0.125, 0.2114], ["Si", 0.125, 0.875, 0.2114], ["Si", 0.375, 0.625, 0.2114], ["Si", 0.625, 0.375, 0.2114], ["Si", 0.875, 0.125, 0.2114], ["Si", 0.625, 0.875, 0.2114], ["Si", 0.875, 0.625, 0.2114], ["Si", 0.0, 0.25, 0.1691], ["Si", 0.25, 0.0, 0.1691], ["Si", 0.0, 0.75, 0.1691], ["Si", 0.25, 0.5, 0.1691], ["Si", 0.5, 0.25, 0.1691], ["Si", 0.75, 0.0, 0.1691], ["Si", 0.5, 0.75, 0.1691], ["Si", 0.75, 0.5, 0.1691], ["Si", 0.125, 0.125, 0.1268], ["Si", 0.375, 0.375, 0.1268], ["Si", 0.125, 0.625, 0.1268], ["Si", 0.375, 0.875, 0.1268], ["Si", 0.625, 0.125, 0.1268], ["Si", 0.875, 0.375, 0.1268], ["Si", 0.625, 0.625, 0.1268], ["Si", 0.875, 0.875, 0.1268], ["Si", 0.9995, 0.9995, 0.0829], ["Si", 0.2523, 0.248, 0.0826], ["Si", 0.0082, 0.4903, 0.0859], ["Si", 0.2478, 0.7516, 0.0839], ["Si", 0.5045, 0.9947, 0.0847], ["Si", 0.7484, 0.2523, 0.0843], ["Si", 0.4989, 0.4991, 0.083], ["Si", 0.7512, 0.7501, 0.0842], ["Si", 0.1268, 0.3697, 0.0383], ["Si", 0.3817, 0.1188, 0.0422], ["Si", 0.1202, 0.8733, 0.0386], ["Si", 0.37, 0.6239, 0.0416], ["Si", 0.625, 0.3747, 0.0397], ["Si", 0.8745, 0.1286, 0.0415], ["Si", 0.6253, 0.8699, 0.0391], ["Si", 0.8784, 0.6146, 0.0479], ["Si", 0.9787, 0.265, 0.9959], ["Si", 0.2811, 0.9713, 0.0008], ["Si", 0.0072, 0.717, 0.0025], ["Si", 0.2239, 0.525, 0.9982], ["Si", 0.5172, 0.2288, 0.9989], ["Si", 0.7251, 0.0288, 0.0014], ["Si", 0.4809, 0.7582, 0.9984], ["Si", 0.7804, 0.4794, 0.0024], ["O", 0.3536, 0.001, 0.8718], ["O", 0.9527, 0.5102, 0.7921], ["Al", 0.6178, 0.9894, 0.7834], ["O", 0.0125, 0.2079, 0.9506], ["Al", 0.0083, 0.5821, 0.7455], ["O", 0.1356, 0.1831, 0.5633], ["O", 0.5161, 0.9411, 0.649], ["Nb", 0.8709, 0.9642, 0.586], ["O", 0.2061, 0.391, 0.5191], ["O", 0.387, 0.5368, 0.5634], ["O", 0.7871, 0.6842, 0.8153], ["O", 0.2468, 0.7667, 0.5565], ["Al", 0.276, 0.5164, 0.7073], ["O", 0.3599, 0.3784, 0.7139], ["O", 0.6149, 0.9916, 0.7312], ["O", 0.0263, 0.9519, 0.9251], ["O", 0.8168, 0.8321, 0.7365], ["O", 0.617, 0.6249, 0.4398], ["Al", 0.2576, 0.2239, 0.5256], ["O", 0.1797, 0.8174, 0.8784], ["Al", 0.7761, 0.0349, 0.8423], ["O", 0.6921, 0.1257, 0.8031], ["O", 0.4378, 0.4976, 0.6528], ["O", 0.298, 0.3146, 0.6259], ["O", 0.5219, 0.4683, 0.9095], ["O", 0.5634, 0.7479, 0.7615], ["Al", 0.7081, 0.133, 0.9184], ["Al", 0.6985, 0.7511, 0.8568], ["O", 0.8443, 0.5419, 0.6232], ["Nb", 0.4, 0.7846, 0.7601], ["O", 0.2861, 0.4757, 0.957], ["Al", 0.3997, 0.415, 0.6025], ["O", 0.5086, 0.0899, 0.5779], ["O", 0.6596, 0.3851, 0.6864], ["O", 0.0683, 0.6613, 0.6169], ["O", 0.5328, 0.2662, 0.7458], ["O", 0.3257, 0.3253, 0.8836], ["Al", 0.1813, 0.029, 0.5789], ["O", 0.0106, 0.3268, 0.8712], ["Al", 0.3883, 0.3902, 0.9275], ["Al", 0.5153, 0.637, 0.9064], ["O", 0.6299, 0.1296, 0.4367], ["O", 0.8199, 0.9619, 0.5328], ["O", 0.051, 0.579, 0.5405], ["Al", 0.3628, 0.4425, 0.5163], ["O", 0.3388, 0.4089, 0.796], ["Al", 0.8833, 0.8898, 0.933], ["O", 0.6269, 0.1311, 0.9786], ["O", 0.9275, 0.9891, 0.4554], ["Al", 0.7878, 0.3555, 0.5154], ["O", 0.1145, 0.6247, 0.9849], ["O", 0.8884, 0.7572, 0.5717], ["O", 0.9421, 0.5783, 0.8991], ["Al", 0.495, 0.0052, 0.6986], ["Al", 0.9933, 0.2551, 0.58], ["O", 0.4653, 0.7975, 0.534], ["Nb", 0.181, 0.9711, 0.9025], ["O", 0.1293, 0.6321, 0.4357], ["O", 0.8521, 0.1083, 0.8842], ["O", 0.6433, 0.6987, 0.5896], ["Al", 0.0609, 0.0447, 0.8142], ["Al", 0.2478, 0.6835, 0.8602], ["O", 0.572, 0.3538, 0.8335], ["O", 0.9225, 0.9607, 0.817], ["O", 0.9313, 0.468, 0.7064], ["Al", 0.6072, 0.8183, 0.6289], ["O", 0.4376, 0.4874, 0.4718], ["O", 0.2451, 0.0216, 0.9535], ["O", 0.7454, 0.587, 0.7416], ["O", 0.0052, 0.677, 0.6953], ["O", 0.2927, 0.223, 0.4721], ["O", 0.3663, 0.6335, 0.8874], ["Al", 0.9892, 0.1878, 0.898], ["O", 0.1697, 0.5391, 0.749], ["Nb", 0.0029, 0.5463, 0.6501], ["Al", 0.5052, 0.9404, 0.867], ["O", 0.4045, 0.3042, 0.5455], ["Nb", 0.3647, 0.8985, 0.5034], ["Al", 0.467, 0.6512, 0.6667], ["Al", 0.8835, 0.8801, 0.4896], ["Al", 0.6903, 0.7325, 0.7264], ["Al", 0.5508, 0.2366, 0.5668], ["O", 0.1175, 0.1212, 0.433], ["O", 0.03, 0.3668, 0.6192], ["O", 0.4688, 0.9772, 0.4669], ["Al", 0.3747, 0.2767, 0.7601], ["O", 0.7818, 0.0008, 0.9536], ["O", 0.3906, 0.1915, 0.8098], ["O", 0.6314, 0.0355, 0.8803], ["O", 0.1663, 0.48, 0.6697], ["O", 0.7967, 0.45, 0.8462], ["O", 0.1037, 0.2128, 0.6845], ["O", 0.3707, 0.6529, 0.7126], ["Al", 0.3371, 0.0433, 0.8177], ["O", 0.2781, 0.804, 0.4647], ["O", 0.7493, 0.5571, 0.9618], ["O", 0.0521, 0.9267, 0.5836], ["O", 0.1469, 0.5596, 0.842], ["O", 0.3767, 0.9118, 0.7238], ["O", 0.0239, 0.8127, 0.507], ["O", 0.7505, 0.3771, 0.7691], ["Al", 0.8122, 0.6488, 0.9238], ["Al", 0.863, 0.8176, 0.7932], ["O", 0.9897, 0.4612, 0.4652], ["Al", 0.1593, 0.3246, 0.6499], ["O", 0.9128, 0.7564, 0.9632], ["O", 0.806, 0.8021, 0.8958], ["O", 0.0, 0.7424, 0.7705], ["Al", 0.6389, 0.2766, 0.7888], ["O", 0.6138, 0.7214, 0.6773], ["O", 0.4681, 0.1511, 0.6715], ["Al", 0.0529, 0.4407, 0.5131], ["Nb", 0.5035, 0.3265, 0.6778], ["O", 0.7116, 0.895, 0.8174], ["O", 0.0398, 0.1536, 0.7731], ["O", 0.9441, 0.3367, 0.536], ["O", 0.7497, 0.9036, 0.6216], ["Al", 0.7762, 0.4401, 0.7192], ["O", 0.5341, 0.3249, 0.6155], ["O", 0.6823, 0.2806, 0.5446], ["O", 0.8781, 0.3735, 0.9879], ["O", 0.4708, 0.9474, 0.8063], ["O", 0.442, 0.2738, 0.9599], ["O", 0.4381, 0.7345, 0.622], ["O", 0.5319, 0.7054, 0.9556], ["O", 0.7831, 0.7734, 0.4698], ["O", 0.7791, 0.3083, 0.4643], ["O", 0.2769, 0.0271, 0.6205], ["O", 0.5471, 0.789, 0.8721], ["O", 0.2911, 0.151, 0.7382], ["Nb", 0.9756, 0.4815, 0.8548], ["Al", 0.3915, 0.7015, 0.5714], ["O", 0.1005, 0.0974, 0.8663], ["O", 0.3076, 0.6892, 0.8035], ["O", 0.0645, 0.9484, 0.7124], ["Al", 0.7876, 0.5255, 0.7956], ["Al", 0.4093, 0.3284, 0.8402], ["Nb", 0.0738, 0.7398, 0.555], ["Al", 0.6575, 0.417, 0.8821], ["Nb", 0.784, 0.6207, 0.5745], ["Al", 0.4306, 0.0576, 0.6222], ["O", 0.7032, 0.2876, 0.9099], ["O", 0.9034, 0.1298, 0.5967], ["O", 0.2015, 0.9859, 0.7974], ["O", 0.6806, 0.6096, 0.8873], ["Al", 0.9789, 0.8171, 0.7216], ["O", 0.2739, 0.0277, 0.5309], ["O", 0.3793, 0.8655, 0.9874], ["Al", 0.241, 0.5356, 0.7977], ["Nb", 0.1305, 0.1041, 0.7275], ["O", 0.7694, 0.5169, 0.5302]]}, "definitions": "The barrier for holes is the channel's valence edge less the insulator's, and that for electrons is the insulator's conduction edge less the channel's. By our own rule, the glass's valence edge passes over one filled level for every 20 anions, which in oxides usually puts it 0.2 to 0.7 eV under the highest, and with nitrogen can put it further. Its conduction edge passes over up to as many empty levels that are spread over fewer than ten atoms.", "run_times": ["r²SCAN and HSE06 on the channel's crystal in our DFT code (8 atoms): 26 s on 16 vCPUs (Intel Xeon).", "melt, quench and vibrations of the glass with PET-MAD, 6 runs (119 atoms): 934 to 1,156 s each on 4 vCPUs (Intel Xeon).", "r²SCAN relaxation of the glass in our DFT code, 6 runs (119 atoms): 106 to 622 s each on 16 vCPUs (AMD EPYC, Intel Xeon).", "levels of the glass in our DFT code, once with HSE06 and twice with dielectric-dependent PBE0, 6 runs (119 atoms): 239 to 442 s each on 16 vCPUs (AMD EPYC, Intel Xeon).", "melt and quench of the insulator on the channel with PET-MAD, 10 runs (239 atoms): 558 to 2,643 s each on 16 vCPUs (AMD EPYC, Intel Xeon).", "r²SCAN relaxation of the stack in our DFT code, 10 runs (239 atoms): 148 to 268 s each on 16 vCPUs (Intel Xeon)."]}